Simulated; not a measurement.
{"formula": "Ba2V2Te2O11", "space_group": "P2_1/m", "property": "each d shell's own U and V, and the gap and moments with them", "method": {"name": "linear response for U and V in r²SCAN, starting from the crystal as relaxed in r²SCAN", "program": "dft", "settings": {"element": "V"}, "run_in": "r²SCAN+U+V", "as_run": ["The DFT code calculated U and V by linear response in r²SCAN, without spin and with no atom moved, and repeated that until they were self-consistent."], "by_quantity": ["band gap: r²SCAN with its own U and V"], "in_general": "U, the repulsion within a d shell, and V, that with the ligands' p shells, come from their occupations' response to shifted levels, self-consistently in r²SCAN, on the ground state's structure and magnetic order. A U belongs to its functional and orbitals, here the 2+ ions'. Gaps missed measured ones by 0.4 eV on average in chlorides, bromides and chalcogenides, and 1 in oxides. MnF₂'s is over 3 eV too narrow. The DFT code calculates the states, their responses and each U and V. Our own scripts take means, gaps and orbitals' shares from its outputs, and the middle of any V that it gives only as a range.", "caveats": ["U and V are calculated, but the orbitals on which they act were chosen here partly for giving gaps nearer to some measured ones, perhaps including this crystal's."]}, "notes": ["The DFT code calculated U and V by linear response in r²SCAN, without spin and with no atom moved, and repeated that until they were self-consistent."], "structure": {"cell": {"a": 7.525, "b": 7.684, "c": 9.629, "beta": 93.81}, "sites": [["Ba", "2e", 0.1313, 0.25, 0.3556], ["Ba", "2e", 0.8662, 0.25, 0.9275], ["V", "2e", 0.3887, 0.25, 0.0754], ["V", "2e", 0.6854, 0.25, 0.5131], ["Te", "4f", 0.289, 0.0359, 0.7382], ["O", "2e", 0.1959, 0.25, 0.6464], ["O", "2e", 0.3385, 0.25, 0.8896], ["O", "2e", 0.4846, 0.25, 0.4346], ["O", "2e", 0.6145, 0.25, 0.1175], ["O", "2e", 0.6787, 0.25, 0.6832], ["O", "4f", 0.082, 0.5195, 0.8195], ["O", "4f", 0.1949, 0.5676, 0.5507], ["O", "4f", 0.2957, 0.0751, 0.1422]], "relaxed_in": "r²SCAN", "starting_structure": "a measured one from the Crystallography Open Database"}, "values": {"mean_U_by_linear_response_in_r²SCAN_in_eV": 6.38, "mean_V_to_the_ligands_by_linear_response_in_r²SCAN_in_eV": 1.68, "band_gap_by_r²SCAN+U+V_in_eV": 4.26, "band_gap_by_r²SCAN+U_with_its_own_U_and_no_V_in_eV": 3.97, "largest_moment_of_an_atom_by_r²SCAN+U+V_in_μB": 0}, "notes_on_the_results": {"notes": ["U: V1 6.45 and V2 6.32 eV. V: V–O 1.52 to 1.86 eV at 1.64 Å and 1.62 eV at 1.80 Å, with 1.55 to 1.79 eV at lengths between.", "Raising the d levels of one V atom drives electrons out of its shell at 0.424 per eV with the potential held, and at 0.121 once the other electrons have responded, on average over the V atoms. U is roughly the difference of those two rates' reciprocals.", "Occupations of the natural d orbitals, out of 1: V1, 3.10 electrons, 0.36 × 2, 0.31, 0.26 × 2 of each spin; V2, 3.08 electrons, 0.37, 0.35, 0.31, 0.27, 0.24 of each spin.", "Band gap: U and V give 4.26 eV, the same U alone gives 3.97 eV, and plain r²SCAN gives 3.55 eV.", "Within 0.3 eV of the k-mesh's band edges, the valence band is 78% O p and 9% Te p, and the conduction band 42% Te p, 22% V d, 18% O p and 18% other orbitals. Here d is counted on the 2+ ions' orbitals, and the other orbitals are all the rest, such as s bands and the other cations' empty shells."]}, "run_times": {"this_calculation": ["r²SCAN+U+V self-consistent Hubbard parameters by DFPT with ground states and bands (34 atoms, 4 k-points, 4-point q-mesh): 11 min on 32 vCPUs (AMD EPYC)."]}}